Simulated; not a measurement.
{"material": "amorphous Sc₀.₇In₀.₃O₁.₅ on GaN", "family": "amorphous insulators on GaN and silicon carbide", "design": {"channel": "GaN", "host": "Sc", "guest": "In", "share": 0.3, "nitrogen": 0}, "what": "one periodic stack of amorphous Sc₀.₇In₀.₃O₁.₅ and GaN(0001), with two interfaces", "formula": "Ga120In14Sc32H18N120O78", "method": "Quenched from the melt with the learned potential PET-MAD, and partly relaxed in r²SCAN with the channel's inner planes held. The barriers use this stack's line-up, HSE06 edges for the channel, and dielectric-dependent PBE0 edges for the vibrating glass. The channel is two mirrored halves, whose backs are capped with hydrogen and face each other across a gap.", "check_against_measurements": {"summary": "Barriers for holes were compared with 18 photoemission values from three groups, mostly of simple oxides on GaN. A change of insulator within one group's values was 0.63 eV off, against 1.03 eV for predicting no change, but among the metal oxides alone it was hardly better than predicting no change. Barriers for electrons failed the same check (1.6 eV off, no better than no change), and oxynitrides, the interface's own dipole and the other properties are unchecked.", "properties": {"barrier for holes": {"bar": "missed, with an error in a change of 0.63 eV, where 0.5 was allowed and predicting no change gives 1.03", "least_change_taken_as_resolved": "0.65 eV"}}, "failed": {"barrier for electrons": "an error in a change of 1.63 eV, against a bar of 0.50 and 1.60 for predicting no change"}}, "known_limit": "Against 12 measured cases on GaN and SiC, ten of this method's conduction edges were within about 0.8 eV, as often high as low. MgO's was about 3 eV too low, and that of an oxide of Al and Ti 1.5 eV too high. So a change in the barrier for electrons between insulators was no better than predicting none.", "caveats": ["By our own rule, a cell is partly crystallised if its cations' strongest Bragg peak is over half a perfect crystal's. Glassy ones have 0.15 to 0.4 of it, and some lie between.", "The hybrid's gaps of these glasses can miss those of real films by about 2 eV either way. Silica's is 9.9 eV against a measured 8.9 (Afanas'ev and Stesmans, 2000), and MgO's barriers on GaN are 2.3 eV for holes and 0.1 for electrons, against a measured 1.2 and 2.8 (Supardan and colleagues, 2019)."], "quench_ps": 13.8, "partly_crystallised": false, "strongest_bragg_peak_of_the_cations": 0.487, "barriers_ev": {"electrons": 0.467, "holes": 0.961}, "r2scan_gap_at_one_k_point_ev": 2.229, "largest_force_left_ev_angstrom": 0.053, "structure_from_learned_potential": {"lattice_angstrom": [[9.567, 5.524, 0.0], [-9.567, 5.524, 0.0], [0.0, 0.0, 47.106]], "sites_fractional": [["Ga", 0.9962, 0.4992, 0.5969], ["Ga", 0.1627, 0.8309, 0.5958], ["Ga", 0.9963, 0.9957, 0.5936], ["Ga", 0.1627, 0.3311, 0.5943], ["Ga", 0.3284, 0.664, 0.5951], ["Ga", 0.3302, 0.1652, 0.5957], ["Ga", 0.4956, 0.497, 0.5951], ["Ga", 0.6629, 0.8299, 0.5951], ["Ga", 0.4964, 0.9995, 0.5955], ["Ga", 0.6637, 0.3308, 0.5965], ["Ga", 0.83, 0.6631, 0.5951], ["Ga", 0.8265, 0.1632, 0.5952], ["N", 0.1629, 0.6648, 0.582], ["N", 0.3292, 0.9976, 0.5822], ["N", 0.164, 0.1646, 0.5815], ["N", 0.3299, 0.4984, 0.5817], ["N", 0.4955, 0.8318, 0.5821], ["N", 0.498, 0.3315, 0.5821], ["N", 0.6633, 0.6627, 0.5816], ["N", 0.829, 0.9973, 0.5815], ["N", 0.6621, 0.1648, 0.5819], ["N", 0.8295, 0.4966, 0.5821], ["N", 0.9967, 0.8292, 0.5814], ["N", 0.995, 0.3321, 0.5823], ["Ga", 0.166, 0.6664, 0.5407], ["Ga", 0.3328, 0.9997, 0.5407], ["Ga", 0.1669, 0.1666, 0.5403], ["Ga", 0.3333, 0.5, 0.5403], ["Ga", 0.4995, 0.8333, 0.5407], ["Ga", 0.5002, 0.3332, 0.5407], ["Ga", 0.6664, 0.6661, 0.5404], ["Ga", 0.8326, 0.9997, 0.5403], ["Ga", 0.666, 0.1667, 0.5406], ["Ga", 0.8329, 0.4993, 0.5408], ["Ga", 0.9997, 0.8323, 0.5402], ["Ga", 0.9991, 0.3336, 0.5407], ["N", 0.0, 0.5, 0.5269], ["N", 0.1667, 0.8333, 0.5269], ["N", 0.0, 0.0, 0.5269], ["N", 0.1667, 0.3333, 0.5269], ["N", 0.3333, 0.6667, 0.5269], ["N", 0.3333, 0.1667, 0.5269], ["N", 0.5, 0.5, 0.5269], ["N", 0.6667, 0.8333, 0.5269], ["N", 0.5, 0.0, 0.5269], ["N", 0.6667, 0.3333, 0.5269], ["N", 0.8333, 0.6667, 0.5269], ["N", 0.8333, 0.1667, 0.5269], ["Ga", 0.0, 0.5, 0.4854], ["Ga", 0.1667, 0.8333, 0.4854], ["Ga", 0.0, 0.0, 0.4854], ["Ga", 0.1667, 0.3333, 0.4854], ["Ga", 0.3333, 0.6667, 0.4854], ["Ga", 0.3333, 0.1667, 0.4854], ["Ga", 0.5, 0.5, 0.4854], ["Ga", 0.6667, 0.8333, 0.4854], ["Ga", 0.5, 0.0, 0.4854], ["Ga", 0.6667, 0.3333, 0.4854], ["Ga", 0.8333, 0.6667, 0.4854], ["Ga", 0.8333, 0.1667, 0.4854], ["N", 0.1667, 0.6667, 0.4718], ["N", 0.3333, 1.0, 0.4718], ["N", 0.1667, 0.1667, 0.4718], ["N", 0.3333, 0.5, 0.4718], ["N", 0.5, 0.8333, 0.4718], ["N", 0.5, 0.3333, 0.4718], ["N", 0.6667, 0.6667, 0.4718], ["N", 0.8333, 1.0, 0.4718], ["N", 0.6667, 0.1667, 0.4718], ["N", 0.8333, 0.5, 0.4718], ["N", 0.0, 0.8333, 0.4718], ["N", 1.0, 0.3333, 0.4718], ["Ga", 0.1667, 0.6667, 0.4302], ["Ga", 0.3333, 1.0, 0.4302], ["Ga", 0.1667, 0.1667, 0.4302], ["Ga", 0.3333, 0.5, 0.4302], ["Ga", 0.5, 0.8333, 0.4302], ["Ga", 0.5, 0.3333, 0.4302], ["Ga", 0.6667, 0.6667, 0.4302], ["Ga", 0.8333, 1.0, 0.4302], ["Ga", 0.6667, 0.1667, 0.4302], ["Ga", 0.8333, 0.5, 0.4302], ["Ga", 0.0, 0.8333, 0.4302], ["Ga", 1.0, 0.3333, 0.4302], ["N", 0.0, 0.5, 0.4166], ["N", 0.1667, 0.8333, 0.4166], ["N", 0.0, 0.0, 0.4166], ["N", 0.1667, 0.3333, 0.4166], ["N", 0.3333, 0.6667, 0.4166], ["N", 0.3333, 0.1667, 0.4166], ["N", 0.5, 0.5, 0.4166], ["N", 0.6667, 0.8333, 0.4166], ["N", 0.5, 0.0, 0.4166], ["N", 0.6667, 0.3333, 0.4166], ["N", 0.8333, 0.6667, 0.4166], ["N", 0.8333, 0.1667, 0.4166], ["Ga", 0.0, 0.5, 0.3751], ["Ga", 0.1667, 0.8333, 0.3751], ["Ga", 0.0, 0.0, 0.3751], ["Ga", 0.1667, 0.3333, 0.3751], ["Ga", 0.3333, 0.6667, 0.3751], ["Ga", 0.3333, 0.1667, 0.3751], ["Ga", 0.5, 0.5, 0.3751], ["Ga", 0.6667, 0.8333, 0.3751], ["Ga", 0.5, 0.0, 0.3751], ["Ga", 0.6667, 0.3333, 0.3751], ["Ga", 0.8333, 0.6667, 0.3751], ["Ga", 0.8333, 0.1667, 0.3751], ["N", 0.1667, 0.6667, 0.3615], ["N", 0.3333, 1.0, 0.3615], ["N", 0.1667, 0.1667, 0.3615], ["N", 0.3333, 0.5, 0.3615], ["N", 0.5, 0.8333, 0.3615], ["N", 0.5, 0.3333, 0.3615], ["N", 0.6667, 0.6667, 0.3615], ["N", 0.8333, 1.0, 0.3615], ["N", 0.6667, 0.1667, 0.3615], ["N", 0.8333, 0.5, 0.3615], ["N", 0.0, 0.8333, 0.3615], ["N", 1.0, 0.3333, 0.3615], ["H", 0.3333, 1.0, 0.3398], ["H", 0.1667, 0.1667, 0.3398], ["H", 0.3333, 0.5, 0.3398], ["H", 0.5, 0.8333, 0.3398], ["H", 0.6667, 0.6667, 0.3398], ["H", 0.6667, 0.1667, 0.3398], ["H", 0.8333, 0.5, 0.3398], ["H", 0.0, 0.8333, 0.3398], ["H", 1.0, 0.3333, 0.3398], ["Ga", 0.0056, 0.4976, 0.001], ["Ga", 0.1725, 0.8356, 0.0014], ["Ga", 0.007, 0.0032, 0.0], ["Ga", 0.1728, 0.3351, 0.0001], ["Ga", 0.3388, 0.6684, 0.9979], ["Ga", 0.3402, 0.1698, 0.0017], ["Ga", 0.5073, 0.5027, 0.0], ["Ga", 0.6703, 0.8353, 0.0008], ["Ga", 0.5091, 0.0028, 0.9995], ["Ga", 0.6732, 0.336, 0.9977], ["Ga", 0.8395, 0.6695, 0.9994], ["Ga", 0.8433, 0.1672, 0.9988], ["N", 0.173, 0.6679, 0.0134], ["N", 0.3408, 0.0018, 0.0135], ["N", 0.1723, 0.1694, 0.014], ["N", 0.339, 0.5024, 0.0131], ["N", 0.5023, 0.8339, 0.0131], ["N", 0.508, 0.337, 0.0135], ["N", 0.6732, 0.6682, 0.0135], ["N", 0.8379, 0.0007, 0.0138], ["N", 0.6755, 0.1692, 0.0128], ["N", 0.8393, 0.5028, 0.0128], ["N", 0.0052, 0.8353, 0.0138], ["N", 0.0059, 0.3323, 0.0139], ["Ga", 0.1681, 0.6667, 0.0549], ["Ga", 0.3347, 0.0003, 0.0552], ["Ga", 0.167, 0.1671, 0.0552], ["Ga", 0.3342, 0.5006, 0.0546], ["Ga", 0.4997, 0.8331, 0.0547], ["Ga", 0.5019, 0.3343, 0.0549], ["Ga", 0.6677, 0.6667, 0.055], ["Ga", 0.8338, 0.0004, 0.055], ["Ga", 0.6682, 0.1673, 0.0544], ["Ga", 0.8336, 0.5002, 0.0545], ["Ga", 0.0004, 0.8335, 0.0551], ["Ga", 0.0004, 0.3326, 0.0552], ["N", 0.0, 0.5, 0.0687], ["N", 0.1667, 0.8333, 0.0687], ["N", 0.0, 0.0, 0.0687], ["N", 0.1667, 0.3333, 0.0687], ["N", 0.3333, 0.6667, 0.0687], ["N", 0.3333, 0.1667, 0.0687], ["N", 0.5, 0.5, 0.0687], ["N", 0.6667, 0.8333, 0.0687], ["N", 0.5, 0.0, 0.0687], ["N", 0.6667, 0.3333, 0.0687], ["N", 0.8333, 0.6667, 0.0687], ["N", 0.8333, 0.1667, 0.0687], ["Ga", 0.0, 0.5, 0.1103], ["Ga", 0.1667, 0.8333, 0.1103], ["Ga", 0.0, 0.0, 0.1103], ["Ga", 0.1667, 0.3333, 0.1103], ["Ga", 0.3333, 0.6667, 0.1103], ["Ga", 0.3333, 0.1667, 0.1103], ["Ga", 0.5, 0.5, 0.1103], ["Ga", 0.6667, 0.8333, 0.1103], ["Ga", 0.5, 0.0, 0.1103], ["Ga", 0.6667, 0.3333, 0.1103], ["Ga", 0.8333, 0.6667, 0.1103], ["Ga", 0.8333, 0.1667, 0.1103], ["N", 0.1667, 0.6667, 0.1239], ["N", 0.3333, 1.0, 0.1239], ["N", 0.1667, 0.1667, 0.1239], ["N", 0.3333, 0.5, 0.1239], ["N", 0.5, 0.8333, 0.1239], ["N", 0.5, 0.3333, 0.1239], ["N", 0.6667, 0.6667, 0.1239], ["N", 0.8333, 1.0, 0.1239], ["N", 0.6667, 0.1667, 0.1239], ["N", 0.8333, 0.5, 0.1239], ["N", 0.0, 0.8333, 0.1239], ["N", 1.0, 0.3333, 0.1239], ["Ga", 0.1667, 0.6667, 0.1654], ["Ga", 0.3333, 1.0, 0.1654], ["Ga", 0.1667, 0.1667, 0.1654], ["Ga", 0.3333, 0.5, 0.1654], ["Ga", 0.5, 0.8333, 0.1654], ["Ga", 0.5, 0.3333, 0.1654], ["Ga", 0.6667, 0.6667, 0.1654], ["Ga", 0.8333, 1.0, 0.1654], ["Ga", 0.6667, 0.1667, 0.1654], ["Ga", 0.8333, 0.5, 0.1654], ["Ga", 0.0, 0.8333, 0.1654], ["Ga", 1.0, 0.3333, 0.1654], ["N", 0.0, 0.5, 0.179], ["N", 0.1667, 0.8333, 0.179], ["N", 0.0, 0.0, 0.179], ["N", 0.1667, 0.3333, 0.179], ["N", 0.3333, 0.6667, 0.179], ["N", 0.3333, 0.1667, 0.179], ["N", 0.5, 0.5, 0.179], ["N", 0.6667, 0.8333, 0.179], ["N", 0.5, 0.0, 0.179], ["N", 0.6667, 0.3333, 0.179], ["N", 0.8333, 0.6667, 0.179], ["N", 0.8333, 0.1667, 0.179], ["Ga", 0.0, 0.5, 0.2205], ["Ga", 0.1667, 0.8333, 0.2205], ["Ga", 0.0, 0.0, 0.2205], ["Ga", 0.1667, 0.3333, 0.2205], ["Ga", 0.3333, 0.6667, 0.2205], ["Ga", 0.3333, 0.1667, 0.2205], ["Ga", 0.5, 0.5, 0.2205], ["Ga", 0.6667, 0.8333, 0.2205], ["Ga", 0.5, 0.0, 0.2205], ["Ga", 0.6667, 0.3333, 0.2205], ["Ga", 0.8333, 0.6667, 0.2205], ["Ga", 0.8333, 0.1667, 0.2205], ["N", 0.1667, 0.6667, 0.2341], ["N", 0.3333, 1.0, 0.2341], ["N", 0.1667, 0.1667, 0.2341], ["N", 0.3333, 0.5, 0.2341], ["N", 0.5, 0.8333, 0.2341], ["N", 0.5, 0.3333, 0.2341], ["N", 0.6667, 0.6667, 0.2341], ["N", 0.8333, 1.0, 0.2341], ["N", 0.6667, 0.1667, 0.2341], ["N", 0.8333, 0.5, 0.2341], ["N", 0.0, 0.8333, 0.2341], ["N", 1.0, 0.3333, 0.2341], ["H", 0.3333, 1.0, 0.2558], ["H", 0.1667, 0.1667, 0.2558], ["H", 0.3333, 0.5, 0.2558], ["H", 0.5, 0.8333, 0.2558], ["H", 0.6667, 0.6667, 0.2558], ["H", 0.6667, 0.1667, 0.2558], ["H", 0.8333, 0.5, 0.2558], ["H", 0.0, 0.8333, 0.2558], ["H", 1.0, 0.3333, 0.2558], ["Sc", 0.1822, 0.1757, 0.7125], ["Sc", 0.2622, 0.3941, 0.8779], ["O", 0.1897, 0.3651, 0.7343], ["O", 0.057, 0.0087, 0.7408], ["In", 0.3417, 0.0026, 0.9424], ["In", 0.7161, 0.5774, 0.7653], ["O", 0.9347, 0.7089, 0.7552], ["O", 0.6653, 0.821, 0.9619], ["O", 0.8205, 0.149, 0.6345], ["O", 0.4803, 0.4862, 0.6348], ["Sc", 0.8312, 0.8474, 0.9407], ["O", 0.5514, 0.0779, 0.7371], ["O", 0.1774, 0.8376, 0.9615], ["O", 0.3301, 0.1749, 0.7362], ["O", 0.6583, 0.4901, 0.6777], ["O", 0.8058, 0.6932, 0.8496], ["Sc", 0.98, 0.8383, 0.6583], ["O", 0.6266, 0.9643, 0.6873], ["O", 0.2264, 0.2143, 0.907], ["Sc", 0.9889, 0.1538, 0.6506], ["O", 0.6892, 0.8563, 0.8451], ["O", 0.5879, 0.6371, 0.7393], ["O", 0.6666, 0.3279, 0.636], ["O", 0.9097, 0.2873, 0.7438], ["In", 0.3559, 0.3337, 0.9398], ["Sc", 0.1512, 0.6582, 0.6615], ["O", 0.8277, 0.6661, 0.6348], ["Sc", 0.6689, 0.8252, 0.7081], ["Sc", 0.5683, 0.7817, 0.7694], ["Sc", 0.032, 0.831, 0.83], ["Sc", 0.0744, 0.3381, 0.7705], ["O", 0.6389, 0.4982, 0.807], ["O", 0.6867, 0.7349, 0.9093], ["Sc", 0.8133, 0.8523, 0.8756], ["O", 0.4324, 0.4887, 0.8442], ["In", 0.0254, 0.1654, 0.933], ["O", 0.4973, 0.171, 0.6836], ["In", 0.489, 0.8231, 0.6565], ["O", 0.7168, 0.1983, 0.8992], ["O", 0.1421, 0.5351, 0.7831], ["O", 0.8101, 0.8071, 0.684], ["O", 0.1544, 0.8322, 0.6355], ["O", 0.0666, 0.9922, 0.7986], ["Sc", 0.1821, 0.5071, 0.9358], ["Sc", 0.4903, 0.3295, 0.6602], ["O", 0.5123, 0.5061, 0.9603], ["O", 0.2244, 0.8666, 0.7997], ["O", 0.2256, 0.2313, 0.8519], ["O", 0.4628, 0.6673, 0.8012], ["In", 0.4395, 0.3094, 0.8278], ["O", 0.0615, 0.3386, 0.9043], ["O", 0.9058, 0.1764, 0.8463], ["O", 0.9928, 0.9925, 0.6329], ["O", 0.1403, 0.9857, 0.6858], ["O", 0.1763, 0.5126, 0.6849], ["In", 0.2773, 0.5171, 0.8169], ["In", 0.672, 0.1546, 0.6638], ["O", 0.3131, 0.6521, 0.6351], ["Sc", 0.6574, 0.6515, 0.6576], ["O", 0.1252, 0.6346, 0.9119], ["O", 0.3756, 0.0634, 0.9017], ["O", 0.6871, 0.3312, 0.9594], ["In", 0.3847, 0.5343, 0.7209], ["Sc", 0.5201, 0.6635, 0.9367], ["Sc", 0.7877, 0.5118, 0.8384], ["O", 0.6128, 0.3425, 0.8545], ["O", 0.3647, 0.1011, 0.848], ["Sc", 0.0048, 0.348, 0.7055], ["O", 0.3424, 0.3536, 0.6869], ["Sc", 0.3038, 0.4743, 0.6584], ["O", 0.7463, 0.9357, 0.7435], ["In", 0.733, 0.1122, 0.7576], ["In", 0.3163, 0.0049, 0.6602], ["O", 0.638, 0.7989, 0.6331], ["Sc", 0.6177, 0.6609, 0.826], ["Sc", 0.2117, 0.0609, 0.8758], ["O", 0.4953, 0.9998, 0.6354], ["O", 0.3551, 0.5087, 0.9131], ["Sc", 0.7293, 0.0288, 0.8258], ["O", 0.9965, 0.6789, 0.6832], ["O", 0.8593, 0.6901, 0.9589], ["O", 0.9132, 0.9869, 0.908], ["O", 0.5203, 0.0163, 0.9595], ["O", 0.4955, 0.6555, 0.6823], ["O", 0.0027, 0.0044, 0.9613], ["O", 0.0177, 0.1868, 0.6911], ["Sc", 0.5296, 0.2419, 0.7273], ["O", 0.5862, 0.0616, 0.8431], ["O", 0.3442, 0.1697, 0.9626], ["Sc", 0.3973, 0.8936, 0.7222], ["O", 0.1539, 0.3236, 0.6336], ["O", 0.6729, 0.4018, 0.7443], ["O", 0.2217, 0.8609, 0.7428], ["O", 0.962, 0.6364, 0.812], ["O", 0.406, 0.1672, 0.7925], ["O", 0.0112, 0.9738, 0.8544], ["Sc", 0.0919, 0.6879, 0.7793], ["Sc", 0.9051, 0.9448, 0.7712], ["O", 0.3219, 0.8358, 0.6816], ["O", 0.8564, 0.1676, 0.959], ["Sc", 0.5438, 0.16, 0.8741], ["O", 0.1392, 0.8238, 0.8626], ["O", 0.916, 0.4727, 0.8642], ["O", 0.3469, 0.6567, 0.9585], ["O", 0.5924, 0.9735, 0.7894], ["O", 0.7373, 0.7714, 0.7883], ["O", 0.4358, 0.7482, 0.7346], ["Sc", 0.9002, 0.294, 0.8781], ["In", 0.0407, 0.8223, 0.7192], ["O", 0.8396, 0.3322, 0.6835], ["Sc", 0.8278, 0.4887, 0.6625], ["Sc", 0.2326, 0.0343, 0.7697], ["Sc", 0.1092, 0.6338, 0.8704], ["O", 0.2012, 0.5241, 0.8565], ["O", 0.895, 0.1096, 0.7897], ["Sc", 0.0565, 0.1417, 0.8266], ["Sc", 0.6986, 0.1815, 0.9422], ["In", 0.0121, 0.6581, 0.9436], ["O", 0.1839, 0.3121, 0.8009], ["In", 0.427, 0.009, 0.8139], ["O", 0.3437, 0.1709, 0.6345], ["O", 0.0283, 0.4989, 0.9622], ["O", 0.9948, 0.5228, 0.6355], ["O", 0.1788, 0.3373, 0.9598]]}, "structure_after_r2scan": {"lattice_angstrom": [[9.567, 5.524, 0.0], [-9.567, 5.524, 0.0], [0.0, 0.0, 47.106]], "sites_fractional": [["Ga", 0.9958, 0.5008, 0.5971], ["Ga", 0.1623, 0.8323, 0.596], ["Ga", 0.9957, 0.9975, 0.5938], ["Ga", 0.1617, 0.3321, 0.5944], ["Ga", 0.3279, 0.6656, 0.5955], ["Ga", 0.3296, 0.1666, 0.5959], ["Ga", 0.4951, 0.4985, 0.5953], ["Ga", 0.6627, 0.8315, 0.5955], ["Ga", 0.4959, 0.0011, 0.5957], ["Ga", 0.6631, 0.3323, 0.5967], ["Ga", 0.8293, 0.6645, 0.5954], ["Ga", 0.8258, 0.1649, 0.5951], ["N", 0.1626, 0.6663, 0.5823], ["N", 0.3288, 0.999, 0.5824], ["N", 0.1636, 0.1659, 0.5816], ["N", 0.3293, 0.4998, 0.582], ["N", 0.4953, 0.8332, 0.5824], ["N", 0.4974, 0.3331, 0.5823], ["N", 0.6629, 0.6643, 0.5819], ["N", 0.8285, 0.9989, 0.5817], ["N", 0.6614, 0.1664, 0.582], ["N", 0.8292, 0.4982, 0.5824], ["N", 0.9962, 0.8307, 0.5818], ["N", 0.9945, 0.3336, 0.5824], ["Ga", 0.1659, 0.6665, 0.5408], ["Ga", 0.3327, 0.9998, 0.5408], ["Ga", 0.1669, 0.1668, 0.5403], ["Ga", 0.3331, 0.5002, 0.5405], ["Ga", 0.4994, 0.8335, 0.5408], ["Ga", 0.5001, 0.3334, 0.5409], ["Ga", 0.6664, 0.6663, 0.5406], ["Ga", 0.8324, 0.9999, 0.5404], ["Ga", 0.6659, 0.1669, 0.5406], ["Ga", 0.8329, 0.4995, 0.541], ["Ga", 0.9997, 0.8326, 0.5404], ["Ga", 0.9991, 0.3339, 0.5408], ["N", 0.0, 0.5, 0.5269], ["N", 0.1667, 0.8333, 0.5269], ["N", 0.0, 0.0, 0.5269], ["N", 0.1667, 0.3333, 0.5269], ["N", 0.3333, 0.6667, 0.5269], ["N", 0.3333, 0.1667, 0.5269], ["N", 0.5, 0.5, 0.5269], ["N", 0.6667, 0.8333, 0.5269], ["N", 0.5, 0.0, 0.5269], ["N", 0.6667, 0.3333, 0.5269], ["N", 0.8333, 0.6667, 0.5269], ["N", 0.8333, 0.1667, 0.5269], ["Ga", 0.0, 0.5, 0.4854], ["Ga", 0.1667, 0.8333, 0.4854], ["Ga", 0.0, 0.0, 0.4854], ["Ga", 0.1667, 0.3333, 0.4854], ["Ga", 0.3333, 0.6667, 0.4854], ["Ga", 0.3333, 0.1667, 0.4854], ["Ga", 0.5, 0.5, 0.4854], ["Ga", 0.6667, 0.8333, 0.4854], ["Ga", 0.5, 0.0, 0.4854], ["Ga", 0.6667, 0.3333, 0.4854], ["Ga", 0.8333, 0.6667, 0.4854], ["Ga", 0.8333, 0.1667, 0.4854], ["N", 0.1667, 0.6667, 0.4718], ["N", 0.3333, 1.0, 0.4718], ["N", 0.1667, 0.1667, 0.4718], ["N", 0.3333, 0.5, 0.4718], ["N", 0.5, 0.8333, 0.4718], ["N", 0.5, 0.3333, 0.4718], ["N", 0.6667, 0.6667, 0.4718], ["N", 0.8333, 1.0, 0.4718], ["N", 0.6667, 0.1667, 0.4718], ["N", 0.8333, 0.5, 0.4718], ["N", 0.0, 0.8333, 0.4718], ["N", 1.0, 0.3333, 0.4718], ["Ga", 0.1667, 0.6667, 0.4302], ["Ga", 0.3333, 1.0, 0.4302], ["Ga", 0.1667, 0.1667, 0.4302], ["Ga", 0.3333, 0.5, 0.4302], ["Ga", 0.5, 0.8333, 0.4302], ["Ga", 0.5, 0.3333, 0.4302], ["Ga", 0.6667, 0.6667, 0.4302], ["Ga", 0.8333, 1.0, 0.4302], ["Ga", 0.6667, 0.1667, 0.4302], ["Ga", 0.8333, 0.5, 0.4302], ["Ga", 0.0, 0.8333, 0.4302], ["Ga", 1.0, 0.3333, 0.4302], ["N", 0.0, 0.5, 0.4166], ["N", 0.1667, 0.8333, 0.4166], ["N", 0.0, 0.0, 0.4166], ["N", 0.1667, 0.3333, 0.4166], ["N", 0.3333, 0.6667, 0.4166], ["N", 0.3333, 0.1667, 0.4166], ["N", 0.5, 0.5, 0.4166], ["N", 0.6667, 0.8333, 0.4166], ["N", 0.5, 0.0, 0.4166], ["N", 0.6667, 0.3333, 0.4166], ["N", 0.8333, 0.6667, 0.4166], ["N", 0.8333, 0.1667, 0.4166], ["Ga", 0.0, 0.5, 0.3751], ["Ga", 0.1667, 0.8333, 0.3751], ["Ga", 0.0, 0.0, 0.3751], ["Ga", 0.1667, 0.3333, 0.3751], ["Ga", 0.3333, 0.6667, 0.3751], ["Ga", 0.3333, 0.1667, 0.3751], ["Ga", 0.5, 0.5, 0.3751], ["Ga", 0.6667, 0.8333, 0.3751], ["Ga", 0.5, 0.0, 0.3751], ["Ga", 0.6667, 0.3333, 0.3751], ["Ga", 0.8333, 0.6667, 0.3751], ["Ga", 0.8333, 0.1667, 0.3751], ["N", 0.1667, 0.6667, 0.3615], ["N", 0.3333, 1.0, 0.3615], ["N", 0.1667, 0.1667, 0.3615], ["N", 0.3333, 0.5, 0.3615], ["N", 0.5, 0.8333, 0.3615], ["N", 0.5, 0.3333, 0.3615], ["N", 0.6667, 0.6667, 0.3615], ["N", 0.8333, 1.0, 0.3615], ["N", 0.6667, 0.1667, 0.3615], ["N", 0.8333, 0.5, 0.3615], ["N", 0.0, 0.8333, 0.3615], ["N", 1.0, 0.3333, 0.3615], ["H", 0.3333, 1.0, 0.3398], ["H", 0.1667, 0.1667, 0.3398], ["H", 0.3333, 0.5, 0.3398], ["H", 0.5, 0.8333, 0.3398], ["H", 0.6667, 0.6667, 0.3398], ["H", 0.6667, 0.1667, 0.3398], ["H", 0.8333, 0.5, 0.3398], ["H", 0.0, 0.8333, 0.3398], ["H", 1.0, 0.3333, 0.3398], ["Ga", 0.0034, 0.4972, 0.0012], ["Ga", 0.17, 0.8346, 0.0015], ["Ga", 0.0042, 0.0021, 0.9999], ["Ga", 0.1697, 0.3343, 0.0001], ["Ga", 0.3362, 0.6672, 0.998], ["Ga", 0.3377, 0.1692, 0.0017], ["Ga", 0.5046, 0.5013, 0.9999], ["Ga", 0.6676, 0.834, 0.0009], ["Ga", 0.5063, 0.0024, 0.9996], ["Ga", 0.6714, 0.3358, 0.9983], ["Ga", 0.8371, 0.6689, 0.9998], ["Ga", 0.8397, 0.1661, 0.9989], ["N", 0.1711, 0.6674, 0.0136], ["N", 0.3384, 0.0014, 0.0136], ["N", 0.1699, 0.1686, 0.0139], ["N", 0.3367, 0.5013, 0.0132], ["N", 0.5002, 0.8335, 0.0132], ["N", 0.5058, 0.3361, 0.0136], ["N", 0.6705, 0.6669, 0.0136], ["N", 0.8356, 0.9998, 0.0138], ["N", 0.673, 0.1684, 0.013], ["N", 0.8377, 0.5027, 0.0131], ["N", 0.0032, 0.835, 0.0138], ["N", 0.0032, 0.3314, 0.0139], ["Ga", 0.1679, 0.6667, 0.0549], ["Ga", 0.3344, 0.0002, 0.0552], ["Ga", 0.1667, 0.167, 0.0551], ["Ga", 0.3337, 0.5004, 0.0546], ["Ga", 0.4994, 0.8332, 0.0547], ["Ga", 0.5015, 0.3343, 0.0549], ["Ga", 0.6673, 0.6665, 0.055], ["Ga", 0.8336, 0.0004, 0.0549], ["Ga", 0.6679, 0.1671, 0.0544], ["Ga", 0.8335, 0.5003, 0.0547], ["Ga", 1.0, 0.8336, 0.0551], ["Ga", 0.0001, 0.3324, 0.0551], ["N", 0.0, 0.5, 0.0687], ["N", 0.1667, 0.8333, 0.0687], ["N", 0.0, 0.0, 0.0687], ["N", 0.1667, 0.3333, 0.0687], ["N", 0.3333, 0.6667, 0.0687], ["N", 0.3333, 0.1667, 0.0687], ["N", 0.5, 0.5, 0.0687], ["N", 0.6667, 0.8333, 0.0687], ["N", 0.5, 0.0, 0.0687], ["N", 0.6667, 0.3333, 0.0687], ["N", 0.8333, 0.6667, 0.0687], ["N", 0.8333, 0.1667, 0.0687], ["Ga", 0.0, 0.5, 0.1103], ["Ga", 0.1667, 0.8333, 0.1103], ["Ga", 0.0, 0.0, 0.1103], ["Ga", 0.1667, 0.3333, 0.1103], ["Ga", 0.3333, 0.6667, 0.1103], ["Ga", 0.3333, 0.1667, 0.1103], ["Ga", 0.5, 0.5, 0.1103], ["Ga", 0.6667, 0.8333, 0.1103], ["Ga", 0.5, 0.0, 0.1103], ["Ga", 0.6667, 0.3333, 0.1103], ["Ga", 0.8333, 0.6667, 0.1103], ["Ga", 0.8333, 0.1667, 0.1103], ["N", 0.1667, 0.6667, 0.1239], ["N", 0.3333, 1.0, 0.1239], ["N", 0.1667, 0.1667, 0.1239], ["N", 0.3333, 0.5, 0.1239], ["N", 0.5, 0.8333, 0.1239], ["N", 0.5, 0.3333, 0.1239], ["N", 0.6667, 0.6667, 0.1239], ["N", 0.8333, 1.0, 0.1239], ["N", 0.6667, 0.1667, 0.1239], ["N", 0.8333, 0.5, 0.1239], ["N", 0.0, 0.8333, 0.1239], ["N", 1.0, 0.3333, 0.1239], ["Ga", 0.1667, 0.6667, 0.1654], ["Ga", 0.3333, 1.0, 0.1654], ["Ga", 0.1667, 0.1667, 0.1654], ["Ga", 0.3333, 0.5, 0.1654], ["Ga", 0.5, 0.8333, 0.1654], ["Ga", 0.5, 0.3333, 0.1654], ["Ga", 0.6667, 0.6667, 0.1654], ["Ga", 0.8333, 1.0, 0.1654], ["Ga", 0.6667, 0.1667, 0.1654], ["Ga", 0.8333, 0.5, 0.1654], ["Ga", 0.0, 0.8333, 0.1654], ["Ga", 1.0, 0.3333, 0.1654], ["N", 0.0, 0.5, 0.179], ["N", 0.1667, 0.8333, 0.179], ["N", 0.0, 0.0, 0.179], ["N", 0.1667, 0.3333, 0.179], ["N", 0.3333, 0.6667, 0.179], ["N", 0.3333, 0.1667, 0.179], ["N", 0.5, 0.5, 0.179], ["N", 0.6667, 0.8333, 0.179], ["N", 0.5, 0.0, 0.179], ["N", 0.6667, 0.3333, 0.179], ["N", 0.8333, 0.6667, 0.179], ["N", 0.8333, 0.1667, 0.179], ["Ga", 0.0, 0.5, 0.2205], ["Ga", 0.1667, 0.8333, 0.2205], ["Ga", 0.0, 0.0, 0.2205], ["Ga", 0.1667, 0.3333, 0.2205], ["Ga", 0.3333, 0.6667, 0.2205], ["Ga", 0.3333, 0.1667, 0.2205], ["Ga", 0.5, 0.5, 0.2205], ["Ga", 0.6667, 0.8333, 0.2205], ["Ga", 0.5, 0.0, 0.2205], ["Ga", 0.6667, 0.3333, 0.2205], ["Ga", 0.8333, 0.6667, 0.2205], ["Ga", 0.8333, 0.1667, 0.2205], ["N", 0.1667, 0.6667, 0.2341], ["N", 0.3333, 1.0, 0.2341], ["N", 0.1667, 0.1667, 0.2341], ["N", 0.3333, 0.5, 0.2341], ["N", 0.5, 0.8333, 0.2341], ["N", 0.5, 0.3333, 0.2341], ["N", 0.6667, 0.6667, 0.2341], ["N", 0.8333, 1.0, 0.2341], ["N", 0.6667, 0.1667, 0.2341], ["N", 0.8333, 0.5, 0.2341], ["N", 0.0, 0.8333, 0.2341], ["N", 1.0, 0.3333, 0.2341], ["H", 0.3333, 1.0, 0.2558], ["H", 0.1667, 0.1667, 0.2558], ["H", 0.3333, 0.5, 0.2558], ["H", 0.5, 0.8333, 0.2558], ["H", 0.6667, 0.6667, 0.2558], ["H", 0.6667, 0.1667, 0.2558], ["H", 0.8333, 0.5, 0.2558], ["H", 0.0, 0.8333, 0.2558], ["H", 1.0, 0.3333, 0.2558], ["Sc", 0.1746, 0.1758, 0.7122], ["Sc", 0.2468, 0.3923, 0.8779], ["O", 0.1791, 0.3663, 0.7345], ["O", 0.0451, 0.0136, 0.7409], ["In", 0.3352, 0.0007, 0.9422], ["In", 0.6981, 0.5772, 0.7658], ["O", 0.9155, 0.7187, 0.7561], ["O", 0.6576, 0.815, 0.9622], ["O", 0.8198, 0.1555, 0.6344], ["O", 0.4806, 0.4914, 0.6351], ["Sc", 0.823, 0.8435, 0.9406], ["O", 0.5343, 0.0732, 0.7374], ["O", 0.1721, 0.8351, 0.9617], ["O", 0.3197, 0.1722, 0.7363], ["O", 0.6563, 0.4936, 0.678], ["O", 0.7923, 0.6942, 0.8498], ["Sc", 0.9823, 0.8419, 0.6577], ["O", 0.6349, 0.9715, 0.6864], ["O", 0.2122, 0.2105, 0.9072], ["Sc", 0.9853, 0.1561, 0.6505], ["O", 0.6713, 0.8547, 0.8462], ["O", 0.5724, 0.6382, 0.7399], ["O", 0.6645, 0.3317, 0.6362], ["O", 0.8978, 0.2839, 0.7436], ["In", 0.3461, 0.3299, 0.9395], ["Sc", 0.1503, 0.6611, 0.6618], ["O", 0.8264, 0.6689, 0.6351], ["Sc", 0.6691, 0.8307, 0.7078], ["Sc", 0.5508, 0.781, 0.7696], ["Sc", 0.0148, 0.8299, 0.8302], ["Sc", 0.0619, 0.338, 0.7703], ["O", 0.6226, 0.4984, 0.8077], ["O", 0.6789, 0.731, 0.9095], ["Sc", 0.8003, 0.8527, 0.8756], ["O", 0.4152, 0.4879, 0.8443], ["In", 0.0154, 0.1639, 0.9329], ["O", 0.4945, 0.1756, 0.6838], ["In", 0.4898, 0.8287, 0.6568], ["O", 0.7063, 0.2008, 0.8991], ["O", 0.1239, 0.5339, 0.7835], ["O", 0.8156, 0.8079, 0.686], ["O", 0.1539, 0.8351, 0.6358], ["O", 0.0505, 0.9902, 0.799], ["Sc", 0.1745, 0.5063, 0.9356], ["Sc", 0.4879, 0.3335, 0.6603], ["O", 0.5035, 0.502, 0.9603], ["O", 0.2082, 0.8656, 0.8003], ["O", 0.2096, 0.2291, 0.8522], ["O", 0.4468, 0.6716, 0.8022], ["In", 0.4241, 0.3094, 0.8278], ["O", 0.0492, 0.3377, 0.9046], ["O", 0.8894, 0.1731, 0.8467], ["O", 0.9903, 0.9948, 0.633], ["O", 0.1365, 0.988, 0.686], ["O", 0.1793, 0.5174, 0.6859], ["In", 0.2613, 0.5168, 0.817], ["In", 0.6705, 0.1597, 0.6637], ["O", 0.3134, 0.6562, 0.6355], ["Sc", 0.6568, 0.6551, 0.658], ["O", 0.1179, 0.6339, 0.9116], ["O", 0.3651, 0.0641, 0.9018], ["O", 0.6856, 0.3324, 0.9601], ["In", 0.3714, 0.5395, 0.7199], ["Sc", 0.5118, 0.6594, 0.9365], ["Sc", 0.772, 0.5116, 0.8388], ["O", 0.5969, 0.345, 0.8553], ["O", 0.3519, 0.101, 0.8481], ["Sc", 0.0003, 0.3494, 0.7059], ["O", 0.3388, 0.358, 0.6869], ["Sc", 0.3016, 0.4766, 0.6579], ["O", 0.7312, 0.9335, 0.744], ["In", 0.7187, 0.1106, 0.7574], ["In", 0.3155, 0.0088, 0.6605], ["O", 0.6403, 0.8042, 0.6337], ["Sc", 0.6015, 0.662, 0.8265], ["Sc", 0.1984, 0.0591, 0.8757], ["O", 0.4936, 0.0034, 0.6357], ["O", 0.3452, 0.5049, 0.9131], ["Sc", 0.7138, 0.0264, 0.8258], ["O", 0.9947, 0.6803, 0.6834], ["O", 0.8541, 0.689, 0.9595], ["O", 0.8987, 0.9859, 0.9084], ["O", 0.515, 0.0176, 0.9598], ["O", 0.497, 0.6636, 0.6827], ["O", 0.9943, 0.0023, 0.9613], ["O", 0.0117, 0.1888, 0.6909], ["Sc", 0.5198, 0.2419, 0.7277], ["O", 0.5726, 0.0623, 0.843], ["O", 0.3391, 0.1683, 0.9626], ["Sc", 0.375, 0.8898, 0.7236], ["O", 0.1516, 0.3257, 0.6338], ["O", 0.6606, 0.3985, 0.7467], ["O", 0.198, 0.8552, 0.7433], ["O", 0.9465, 0.6357, 0.8123], ["O", 0.387, 0.166, 0.7928], ["O", 0.9963, 0.9735, 0.8547], ["Sc", 0.0752, 0.6883, 0.7794], ["Sc", 0.8895, 0.9408, 0.7713], ["O", 0.3211, 0.8394, 0.6819], ["O", 0.8476, 0.166, 0.9592], ["Sc", 0.5323, 0.1615, 0.8741], ["O", 0.122, 0.8238, 0.8634], ["O", 0.901, 0.4745, 0.8649], ["O", 0.341, 0.6541, 0.9587], ["O", 0.5774, 0.9741, 0.7895], ["O", 0.7194, 0.7724, 0.7893], ["O", 0.4125, 0.7447, 0.736], ["Sc", 0.8889, 0.2957, 0.8779], ["In", 0.0184, 0.8224, 0.7188], ["O", 0.8376, 0.3373, 0.6837], ["Sc", 0.8267, 0.4931, 0.6625], ["Sc", 0.2155, 0.0332, 0.7698], ["Sc", 0.0948, 0.6337, 0.8701], ["O", 0.1819, 0.5191, 0.8566], ["O", 0.8788, 0.1061, 0.7903], ["Sc", 0.0396, 0.1396, 0.8267], ["Sc", 0.6919, 0.1821, 0.942], ["In", 0.0054, 0.657, 0.9433], ["O", 0.1676, 0.3115, 0.8013], ["In", 0.4127, 0.0104, 0.8137], ["O", 0.3409, 0.1739, 0.6347], ["O", 0.0234, 0.4997, 0.9624], ["O", 0.9951, 0.5261, 0.6357], ["O", 0.171, 0.3353, 0.9599]]}, "definitions": "The barrier for holes is the channel's valence edge less the insulator's, and that for electrons is the insulator's conduction edge less the channel's. By our own rule, the glass's valence edge passes over one filled level for every 20 anions, which in oxides usually puts it 0.2 to 0.7 eV under the highest, and with nitrogen can put it further. Its conduction edge passes over up to as many empty levels that are spread over fewer than ten atoms.", "run_times": ["r²SCAN and HSE06 on the channel's crystal (4 atoms): 11 s on 16 vCPUs (Intel Xeon).", "melt, quench and vibrations of the glass with PET-MAD, 6 runs (110 atoms): 2,743 to 2,932 s each on 4 vCPUs (AMD EPYC).", "r²SCAN relaxation of the glass in the DFT code, 6 runs (110 atoms): 139 to 456 s each on 16 vCPUs (AMD EPYC, Intel Xeon).", "levels of the glass in the DFT code, once with HSE06 and twice with dielectric-dependent PBE0, 6 runs (110 atoms): 276 to 1,005 s each on 16 vCPUs (AMD EPYC, Intel Xeon).", "melt and quench of the insulator on the channel with PET-MAD, 10 runs (292 atoms): 1,106 to 3,552 s each on 16 vCPUs (AMD EPYC).", "r²SCAN relaxation of the stack in the DFT code, 10 runs (382 atoms): 344 to 831 s each on 16 vCPUs (AMD EPYC)."]}